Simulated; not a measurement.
{"formula": "BaSe", "space_group": "Fm-3m", "property": "the optical frequencies, with the atoms that move in each", "method": {"name": "lattice dynamics at Γ, starting from the crystal as relaxed in revPBE+D3", "program": "our DFT code", "run_in": "revPBE+D3", "as_run": ["Our DFT code calculated the vibrations at Γ by perturbation theory in revPBE+D3, for the relaxed crystal."], "in_general": "The harmonic frequencies at the zone centre of the primitive cell are calculated in the ground state's own method and magnetic order, for a metal or an insulator. They leave out the longitudinal shift, anharmonicity and the rest of the zone, so they can't show that a crystal is stable. Against 15 or more crystals' measurements, r²SCAN's and HSE06's highest frequency was typically 2 or 3% off, more if soft. Our DFT code gives the force constants, or VASP the forces on displaced atoms, from which our own scripts take them. The scripts impose the crystal's symmetry and the acoustic sum rule, and find the modes."}, "notes": ["Our DFT code calculated the vibrations at Γ by perturbation theory in revPBE+D3, for the relaxed crystal."], "values": {"lowest_optical_vibration_at_Γ_in_cm⁻¹": 109, "highest_vibration_at_Γ_without_the_longitudinal_shift_in_cm⁻¹": 109}, "structure": {"cell": {"a": 6.573}, "sites": [["Ba", "4a", 0, 0, 0], ["Se", "4b", 0.5, 0.5, 0.5]], "relaxed_in": "revPBE+D3", "starting_structure": "a measured one from the Crystallography Open Database"}, "notes_on_the_results": {"notes": ["Optical vibrations at Γ in cm⁻¹: 109 (×3). Its kinetic energy is 63% Se and 37% Ba. In a polar crystal these are the transverse frequencies.", "Each element's frequency in cm⁻¹, if one of its atoms moved in every primitive cell, all in step, with the other atoms held, as a root mean square over sites and directions: Ba 66 and Se 87. The root mean square of all the frequencies at Γ, with the three acoustic ones as zero, is 77 cm⁻¹."]}, "run_times": {"this_calculation": ["Our DFT code, revPBE+D3 DFPT Γ-point phonons with their ground state (2 atoms, 6×6×6 k-mesh): 3 s on 4 vCPUs (Intel Xeon)."]}}